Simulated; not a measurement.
{"formula": "La2CoS", "space_group": "Cmcm", "property": "magnetic moments under pressure", "method": {"name": "r²SCAN+rVV10, from cells of slightly less and more volume with the shape and atoms relaxed, at 0 K", "program": "dft", "known_error": "In our tests of r²SCAN on three strongly magnetic metals, the net moment's fall with pressure was within 12% of the measured one in two of them, but three times too small in YFe₂, and in 29 crystals whose d ln m/d ln V was 1 or more, another meta-GGA found no magnetic order in half, and typically differed by a factor of two in the rest."}, "notes": ["The remaining notes are on the crystal's structure and ground state.", "r²SCAN+rVV10 can give a metal moments that are too large, or that the real one lacks, and can choose the wrong order."], "values": {"log_moment_slope_with_log_volume": 0.94, "hydrostatic_bulk_modulus_GPa": 57.9}, "structure": {"cell": {"a": 4.146, "b": 24.284, "c": 4.063}, "sites": [["La", "4c", 0, 0.0667, 0.25], ["La", "4c", 0, 0.3099, 0.25], ["Co", "4c", 0, 0.4786, 0.25], ["S", "4c", 0, 0.1899, 0.25]], "relaxed_in": "r²SCAN+rVV10", "starting_structure": "a calculated one from the Alexandria database"}, "ground_state": {"method": "r²SCAN+rVV10", "program": "dft", "energy_above_hull_meV_per_atom": 80, "magnetic_order": "antiferromagnetic"}, "notes_on_the_results": {"notes": ["With 2% less and more volume (steps of 0.02 in ln V), and the shape and atoms relaxed, in the same magnetic order, the pressure changes by +1.20 and −1.12 GPa, which is a bulk modulus of 57.9 GPa. Each 1% of volume changes a by 0.22%, b by 0.53% and c by 0.26%.", "The integral of the spin density's size, which is 0.63 μB per atom, changes by −2.02% when squeezed and by +1.76% when stretched, so d ln m/d ln V is 0.94."]}, "run_times": {"this_property": ["r²SCAN+rVV10 relaxation in a fixed cell, 7 runs (16 atoms, 216 k-points, spin-polarised): from 77 s to 3.5 min (both of those: 4 steps) on 16 vCPUs, summing to 15 min."]}}